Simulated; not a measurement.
{"formula": "Fe2OF3", "space_group": "Amm2", "property": "orbital make-up of the electronic states", "method": {"name": "r²SCAN+U (U = 2.5 eV on Fe), with Löwdin's projections of the states", "program": "our DFT code", "known_error": "In our tests on eleven compounds of Cr to Ni, VASP's U, which acts on other orbitals than our DFT code's, gave the d states 1 to 9 points more of the valence edge, in one made the lowest empty state another band's, and moved the d states' centre up by up to 0.4 eV and the anion's p down by up to 0.6 in the five where those were compared, while another choice of orbitals often changes a share by 10 to 60% of itself."}, "notes": ["Our DFT code projects the states on free atoms' orbitals, made orthogonal by Löwdin's method, and our own script averages over energy, so counts and shares are approximate.", "A shell's centre is the mean energy of the middle 80% of its filled states, over all its element's atoms, and its marks are the means around their 10% and 90% points. Its count includes its share of the bonds, so a formally empty shell has one too.", "What a shell has below the lowest energy that is counted, as in the 2s bands of N, O and F, is left out, so its count can be short.", "Energies are from the valence-band top, and states are counted down to −12 eV. A shell may have gaps between its marks, so its centre is a mean and needn't be a level. Weight in a distant band can pull a mark far out, and the centre too.", "The U lowers the filled states of the shell that it acts on and raises the empty ones, so these figures depend on its size.", "The shares of the highest filled and the lowest empty state are means over any states that are degenerate with them. Those within 0.3 eV can differ, since a flatter band nearby can outweigh that state.", "The rest of the states lies in shells that aren't named, such as most elements' outer s, or in no orbital, as between the atoms. Most metals' empty p shells aren't projected on, so their neighbours' counts and shares take in part of that weight.", "The remaining notes are on the crystal's structure and ground state.", "In our tests on five chlorides and bromides, the gap in r²SCAN with a U was up to 1.5 eV too narrow. We have tested no fluoride, whose gap may be several eV too narrow.", "r²SCAN+U can choose the wrong magnetic order, or give one to a crystal that really has none."], "caution": "The crystal's structure or ground state is in some doubt; see the notes after the results.", "structure": {"cell": {"a": 3.099, "b": 6.841, "c": 6.569}, "sites": [["Fe", "2a", 0, 0, 0], ["Fe", "2b", 0.5, 0, 0.4593], ["O", "2a", 0, 0, 0.2927], ["F", "2a", 0, 0, 0.6868], ["F", "4e", 0.5, 0.2115, 0.9887]], "relaxed_in": "r²SCAN+U (U = 2.5 eV on Fe)", "starting_structure": "a calculated one from the Open Quantum Materials Database"}, "values": {"filled_shells": {"Fe 3d": {"electrons_per_atom": 5.9, "centre_eV": -5.27, "lower_mark_eV": -8.6, "upper_mark_eV": -1.4}, "O 2p": {"electrons_per_atom": 5.2, "centre_eV": -3.86, "lower_mark_eV": -7.1, "upper_mark_eV": -2.1}, "F 2p": {"electrons_per_atom": 5.7, "centre_eV": -5.82, "lower_mark_eV": -7.7, "upper_mark_eV": -4.0}}, "shares_within_0.3_eV_of_the_valence_band_top_percent": {"Fe 3d": 96, "F 2p": 3}, "shares_within_0.3_eV_of_the_conduction_band_bottom_percent": {"Fe 3d": 94, "F 2p": 3, "O 2p": 1, "the rest": 1}, "shares_of_the_highest_filled_state_percent": {"Fe 3d": 98, "F 2p": 2}, "shares_of_the_lowest_empty_state_percent": {"Fe 3d": 97, "F 2p": 3}, "other_spins_edge_below_the_valence_band_top_eV": 1.43, "other_spins_edge_above_the_conduction_band_bottom_eV": 2.31, "top_and_bottom_have_opposite_spins": true}, "ground_state": {"method": "r²SCAN+U", "program": "our DFT code", "energy_above_hull_meV_per_atom": 29, "magnetic_order": "ferrimagnetic"}, "notes_on_the_results": {"notes": ["The remaining notes are on the crystal's structure and ground state.", "The crystal's relaxation began in space group Pm with 6 atoms in the primitive cell, and ended within 0.03 Å of the higher symmetry of space group Amm2.", "In rougher runs, whose k-points may differ, another magnetic order lies only 2.7 meV per Fe above the one that is given, and has a gap in r²SCAN+U that is about 0.5 eV wider.", "The electrons with a U may settle in several states, and this is the lowest that a search found in this cell."]}, "run_times": {"this_property": ["Our DFT code, r²SCAN+U single point with density of states (6 atoms, 360 k-points, 2,592-point k-mesh for the density of states, spin-polarised): 35 s on 16 vCPUs (AMD EPYC)."]}}